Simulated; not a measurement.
{"formula": "Cu2MgO4", "space_group": "I4_1/a", "property": "point defect", "of": {"defect": "F on O's site"}, "method": {"name": "HSE06 supercell at one k-point, with the atoms held where r²SCAN left them after a search in PBEsol, and corrected for its size", "program": "VASP 6.6.1, with our DFT code for the band gap and the permittivities, and pydefect 0.10.1 for the correction"}, "notes": ["Charges from +1 to −1 were calculated, in a supercell of 84 atoms whose images lie 9.7 Å apart. There, at one mean-value k-point, away from Γ, VASP relaxed ten defect structures with PBEsol, and then, with r²SCAN, the best at each charge that the defect held. A relaxation stops, often at its first step in the second functional, once it is predicted to gain under 4 meV more in the first or 8 meV in the second, and that gain is counted. One that runs out of steps may have up to 50 meV left. The size correction (after Kumagai and Oba) uses a static permittivity of 11 to 24 by axis.", "Only the nearest neighbours are listed, so longer bonds may be left out.", "The remaining notes are on the crystal's structure and ground state.", "In our tests on oxides and fluorides of Cu or Ag that is beyond divalent, the gap in r²SCAN was typically 45 to 65% narrower than HSE06's, which may itself be too wide."], "caution": "Some of these results are doubtful; see the notes after them.", "values": {"host_band_gap_eV": 2.12, "stable_charges": [1, 0], "further_charges_may_be_stable": true, "transition_levels": [{"charges": "+1/0", "above_valence_band_eV": 1.35, "below_conduction_band_eV": 0.77}]}, "structure": {"origin_choice": 2, "cell": {"a": 5.368, "c": 9.313}, "sites": [["Cu", "8c", 0, 0, 0], ["Mg", "4b", 0, 0.25, 0.625], ["O", "16f", 0.1569, 0.0468, 0.8272]], "relaxed_in": "r²SCAN", "starting_structure": "a calculated one from the Alexandria database"}, "ground_state": {"method": "r²SCAN", "program": "our DFT code", "energy_above_hull_meV_per_atom": 12, "magnetic_order": "none"}, "notes_on_the_results": {"notes": ["VASP then ran HSE06 on three of the defect's structures and on the perfect cell, with the atoms held. Those are the states that were stable in r²SCAN or might become so, and the hybrid hasn't tested any other charge. The valence-band top is the perfect cell's highest level, moved by r²SCAN's step from its k-point to the true top, and the gap of 2.1 eV is HSE06's by our DFT code.", "As the Fermi level rises through the gap, the defect's charge goes from +1 to 0. (+1/0) lies 1.35 eV above the valence-band top and 0.77 eV below the conduction-band bottom. No negative state was found to be stable in the gap (but no starting structure put a second electron into the first one's distortion).", "Counting from the valence-band top, the study from r²SCAN's energies, in the same gap, has (+1/0) at 1.76 eV. That study's energy at a charge of 0 isn't plain r²SCAN's, whose self-interaction tends to spread a carrier. The trapped electron's energy is taken from its orbital, as calculated in the same structure without that carrier. Not all of that study's levels are settled.", "At a charge of +1, it has 2 Cu at 1.91 Å and 1 Mg at 2.27 Å, where O had 2 Cu at 1.83 Å and 1 Mg at 2.19 Å. At a charge of 0, with one unpaired electron and 56% of the atoms' spin on one Cu, it has 2 Cu at 1.89 to 1.95 Å and 1 Mg at 2.23 Å, where O had 2 Cu at 1.83 Å and 1 Mg at 2.19 Å.", "At a charge of 0, HSE06 leaves a force of 1.2 eV/Å, net of any in the perfect cell, on an atom, so that state might gain up to some tenths of an eV by relaxing. With self-interaction taken out, the study in r²SCAN traps an electron 0.36 eV from the conduction-band bottom, at a charge of 0. Methods can differ by half an eV or more on such a carrier, even on one structure.", "At a charge of −1 the extra electrons spread widely from each of the search's usual starting structures that settled in PBEsol, whose conduction band lies too low. So four distorted starting structures were relaxed again at a k-point where that band lies 0.20 eV higher. None gave a settled structure with those electrons localised in the gap. A DX centre isn't ruled out."], "on_the_method": {"known_error": "Twenty donors' levels were 0.13 eV from measured ones on average, but the eight deeper than 0.1 eV were 0.3 off and the worst 1.2."}}, "run_times": {"this_property": ["Our DFT code, r²SCAN single point (14 atoms, 75 k-points): 3 s on 4 vCPUs (AMD EPYC).", "Our DFT code, HSE06 single point with band energies (14 atoms, 5×5×5 k-mesh, bands at 1 k-point): 47 s on 16 vCPUs (Intel Xeon).", "Our DFT code, r²SCAN single point with band energies (14 atoms, 128 k-points, bands at 4 k-points): 4 s on 4 vCPUs (AMD EPYC).", "Our DFT code, r²SCAN DFPT Γ-point phonons, permittivity and Born charges with their ground state (14 atoms, 6×6×6 k-mesh, further k-points of its own for the field's response): 47 s on 16 vCPUs (AMD EPYC).", "pydefect, finite-size charge corrections, 14 runs: 2 to 6 s each on 4 vCPUs, summing to 36 s.", "Its runs, timed or not, include those on the perfect crystal, and the semilocal search for the defect's structures."]}}